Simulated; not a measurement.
{"formula": "MgCdTe2", "space_group": "R3m", "property": "Seebeck coefficient against doping and temperature", "of": {"carriers": "holes"}, "method": {"name": "Boltzmann equation at a constant relaxation time, on r²SCAN's bands with spin–orbit coupling and without rVV10", "program": "The DFT code and BoltzTraP2 26.3.1"}, "notes": ["BoltzTraP2 interpolated the bands from 129 k-points that symmetry leaves distinct, and misses further points near the edges by about 1 meV.", "Each mass is that of one parabolic band with as many holes and the same conductivity or Seebeck coefficient.", "The values without an axis are for grains of all orientations side by side.", "While one sign of carrier conducts, the coefficient depends on how the relaxation time changes with energy, and not on its length. The second set of values has scattering in proportion to the density of states, which in doped crystals missed measurements by more, nearly always falling short, and sometimes had the wrong sign.", "Doping only moves the Fermi level in the static crystal's bands, which is crude at 10²¹ per cm³. Phonon drag and polarons are left out, and whether the crystal can be so doped or so heated isn't calculated.", "The remaining notes are on the crystal's structure and ground state.", "The gap in r²SCAN+rVV10 is typically 20 to 30% too narrow, by our tests.", "With spin–orbit coupling a gap in r²SCAN+rVV10 is usually too narrow, so it needn't be nearer the real one than the gap without."], "caution": "Some of these results are doubtful; see the notes after them.", "values": {"net_doping_per_cm3": [1e+18, 1e+19, 1e+20, 1e+21], "seebeck_coefficient_microvolt_per_K": {"300 K": [450, 264, 128, 34], "600 K": [583, 387, 207, 69], "900 K": [648, 451, 260, 102]}, "seebeck_coefficient_with_scattering_by_density_of_states_microvolt_per_K": {"300 K": [348, 165, 60, 15], "600 K": [481, 288, 128, 33], "900 K": [558, 362, 182, 52]}, "seebeck_coefficient_by_axis_microvolt_per_K": {"a": {"300 K": [442, 256, 123, 33], "600 K": [576, 381, 203, 66], "900 K": [643, 445, 256, 98]}, "c": {"300 K": [512, 321, 150, 40], "600 K": [616, 418, 226, 79], "900 K": [671, 473, 278, 115]}}, "conductivity_over_relaxation_time_1e18_per_ohm_m_s": {"300 K": [0.048, 0.46, 3.9, 30], "600 K": [0.039, 0.38, 3.6, 29], "900 K": [0.035, 0.34, 3.3, 28]}, "conductivity_over_relaxation_time_by_axis_1e18_per_ohm_m_s": {"a": {"300 K": [0.064, 0.61, 4.8, 35], "600 K": [0.049, 0.48, 4.4, 34], "900 K": [0.042, 0.42, 4.0, 32]}, "c": {"300 K": [0.017, 0.17, 2.0, 19], "600 K": [0.019, 0.2, 2.0, 19], "900 K": [0.02, 0.2, 2.0, 19]}}, "undoped_seebeck_coefficient_microvolt_per_K": {"900 K": -603}, "undoped_seebeck_coefficient_with_scattering_by_density_of_states_microvolt_per_K": {"900 K": -914}, "undoped_seebeck_coefficient_by_axis_microvolt_per_K": {"a": {"900 K": -569}, "c": {"900 K": -701}}, "undoped_conductivity_over_relaxation_time_1e18_per_ohm_m_s": {"900 K": 0.00016}, "undoped_conductivity_over_relaxation_time_by_axis_1e18_per_ohm_m_s": {"a": {"900 K": 0.00018}, "c": {"900 K": 0.00012}}, "undoped_carriers_of_each_sign_per_cm3": {"900 K": 840000000000000.0}, "fermi_level_below_the_valence_band_top_eV": {"300 K": [-0.07, 0.0, 0.09, 0.31], "600 K": [-0.21, -0.08, 0.05, 0.3], "900 K": [-0.37, -0.19, 0.0, 0.28]}, "conductivity_mass_in_electron_masses": {"300 K": [0.58, 0.61, 0.73, 0.95], "600 K": [0.73, 0.73, 0.78, 0.98], "900 K": [0.82, 0.82, 0.85, 1.0]}, "seebeck_mass_in_electron_masses": {"300 K": [0.71, 0.76, 1.1, 1.1], "600 K": [1.0, 1.0, 1.1, 1.2], "900 K": [1.1, 1.1, 1.1, 1.2]}, "highest_power_factor_over_relaxation_time_1e10_W_per_m_K2_s": {"300 K": 6.7, "600 K": 18, "900 K": 31}, "doping_at_that_power_factor_per_cm3": {"300 K": 2e+20, "600 K": 3e+20, "900 K": 5e+20}, "seebeck_coefficient_at_that_power_factor_microvolt_per_K": {"300 K": 99, "600 K": 138, "900 K": 147}, "with_a_coefficient_of_at_least_100_microvolt_per_K": {"highest_power_factor_over_relaxation_time_1e10_W_per_m_K2_s": {"300 K": 6.7}, "doping_at_that_power_factor_per_cm3": {"300 K": 2e+20}, "seebeck_coefficient_at_that_power_factor_microvolt_per_K": {"300 K": 100}}, "gap_of_these_bands_eV": 1.64}, "structure": {"cell": {"a": 4.585, "c": 22.399}, "sites": [["Mg", "3a", 0, 0, 0], ["Cd", "3a", 0, 0, 0.4986], ["Te", "3a", 0, 0, 0.3725], ["Te", "3a", 0, 0, 0.8755]], "relaxed_in": "r²SCAN+rVV10", "starting_structure": "a calculated one from the Alexandria database"}, "ground_state": {"method": "r²SCAN+rVV10", "program": "dft", "energy_above_hull_meV_per_atom": 2, "magnetic_order": "none"}, "notes_on_the_results": {"notes": ["The bands have a gap of 1.64 eV, against a gap of 1.89 eV without spin–orbit coupling.", "Within 0.3 eV of their top, the valence bands have maxima at Γ (one valley) and at Γ (one valley, 0.07 eV lower).", "The undoped values hang on the gap, and the coefficient above all on the assumption that electrons and holes have the same relaxation time. At 900 K they hold only for a perfect crystal, since a real one's defects can outnumber so few carriers. At 900 K the coefficient can be tens of μV/K off, since the sums count no state over 18 kT from the Fermi level. At 300 and 600 K the gap is too wide for the sums to give them.", "The highest power factor is sought among the dopings of 10¹⁷ to 10²¹ per cm³ that give the coefficient the carriers' own sign, and leave the Fermi level within 0.5 eV of the gap. At 300 K its coefficient is under 100 μV/K in size, so the carriers' own conduction of heat would leave a poor thermoelectric."], "on_the_method": {"known_error": "In our only tests with gaps over 1 eV in r²SCAN, on three oxides and TiCoSb, whose gaps reach 2.2 eV, it fell short of all 14 measured coefficients, typically by a third."}}, "run_times": {"this_property": ["r²SCAN single point, 2 runs (4 atoms): 4 s (64 k-points) and 8 s (256 k-points) on 4 vCPUs (AMD EPYC).", "r²SCAN single point with band energies, 2 runs (4 atoms, 64 k-points): 5 s (bands at 3 k-points) and 11 s (bands at 68 k-points) on 4 vCPUs (AMD EPYC).", "r²SCAN+SOC single point with band energies, 4 runs (4 atoms, 64 k-points): from 11 s (bands at 16 k-points) to 19 s (bands at 62 k-points) on 4 vCPUs (AMD EPYC), summing to 59 s.", "BoltzTraP2, band interpolation and Boltzmann transport (4 atoms, 12 bands, 129 irreducible k-points): 9 s on 4 vCPUs (AMD EPYC).", "BoltzTraP2, band interpolation and search for valleys (4 atoms, 12 bands, 129 irreducible k-points): 10 s on 4 vCPUs (Intel Xeon).", "Together these used 7.1 vCPU-minutes."]}}